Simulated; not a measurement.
{"formula": "Cs2NaTlBi2", "space_group": "Ibam", "property": "band gap", "method": {"name": "HSE06, without phonons or spin–orbit coupling, but for the values that name the coupling", "program": "dft", "known_error": "In our tests on 27 semiconductors to which it gave under 1 eV, HSE06 missed the measured gap by 0.2 eV on average."}, "notes": ["HSE06's band edges were sought on its k-mesh, at points where the ground state's bands lie at or near their edges, and where its own levels pointed to a narrower gap. So a place that symmetry doesn't fix is usually taken from those bands, and is only rough.", "The change that spin–orbit coupling makes to the gap is from HSE06 made self-consistent with it.", "In our tests on 16 gaps under 4 eV, HSE06 with the coupling was 0.2 eV narrower than measured on average, and it can be 1 eV narrower in an ionic crystal.", "Coordinates of k are in the reciprocal axes of the conventional cell."], "caution": "Some of these results are doubtful; see the notes after them.", "structure": {"cell": {"a": 7.546, "b": 17.403, "c": 7.553}, "sites": [["Cs", "8j", 0.2426, 0.1682, 0], ["Na", "4a", 0, 0, 0.25], ["Tl", "4b", 0.5, 0, 0.25], ["Bi", "8j", 0.2272, 0.4018, 0]], "relaxed_in": "r²SCAN+rVV10", "starting_structure": "a calculated one from the Alexandria database"}, "values": {"band_gap_eV": 0.45, "gap_type": "indirect", "valence_top_at": "zone-boundary point k = (0, 1, 0)", "conduction_bottom_at": "Γ", "least_direct_gap_eV": 0.54, "least_direct_gap_at": "near k = (0, 0.56, 0)", "band_gap_with_spin_orbit_eV": 0.0}, "ground_state": {"method": "r²SCAN+rVV10", "program": "dft", "energy_above_hull_meV_per_atom": 0, "band_gap_eV": 0.23, "band_gap_with_spin_orbit_eV": 0.0, "magnetic_order": "none"}, "notes_on_the_results": {"notes": ["With the coupling, any gap is under 0.05 eV.", "The remaining notes are on the crystal's structure and ground state.", "Spin–orbit coupling takes the ground state's density of states at the Fermi level from 0.00 to 0.24 per eV per atom."]}, "run_times": {"this_property": ["HSE06 single point with band energies, 3 runs (12 atoms, 32 k-points): from 28 s (bands at 4 k-points) to 46 s (bands at 7 k-points) on 32 vCPUs (Intel Xeon), summing to 1.7 min.", "HSE06 single point with band energies, 5 runs (12 atoms): from 12 s (9 k-points, bands at 6 k-points) to 50 s (3×3×3 k-mesh, bands at 8 k-points) on 16 vCPUs, summing to 3.1 min.", "HSE06+SOC single point with band energies (12 atoms, 3×3×3 k-mesh, bands at 3 k-points): 6.0 min on 16 vCPUs (Intel Xeon).", "Together these used 3.3 vCPU-hours."]}}